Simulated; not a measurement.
{"formula": "BaNiNpO6", "space_group": "C2", "property": "magnetic ground state among collinear orders", "method": {"name": "r²SCAN+U (U = 2.4 eV on Ni and 1 eV on Np)", "program": "dft", "known_error": "On oxides and halides with a U in our tests, it told rightly whether a magnet has a net moment or is an antiferromagnet in 158 of 184, missed measured ordered moments by 0.3 μB on average, and gave an order to 10 of 11 that really have none."}, "notes": ["The moments are spins alone, and a site's is that within a sphere whose radius is about 0.4 of its atom's shortest bond.", "A label such as O1 counts that element's sites, in the structure's order.", "The values with spin–orbit coupling rest on a further run, with no atom moved and the spins started along c. All the others leave it out.", "In our tests on oxides, the gap in r²SCAN with a U missed measured ones by 0.5 eV on average, and was about as often too wide as too narrow.", "With spin–orbit coupling a gap in r²SCAN+U is usually too narrow, so it needn't be nearer the real one than the gap without."], "caution": "Some of these results are doubtful; see the notes after them.", "structure": {"cell": {"a": 5.399, "b": 8.89, "c": 5.854, "beta": 92.12}, "sites": [["Ba", "2a", 0, 0, 0], ["Ni", "2b", 0, 0.6819, 0.5], ["Np", "2b", 0, 0.3463, 0.5], ["O", "4c", 0.1224, 0.5229, 0.6893], ["O", "4c", 0.176, 0.2051, 0.7033], ["O", "4c", 0.1772, 0.8253, 0.6783]], "relaxed_in": "r²SCAN+U (U = 2.4 eV on Ni and 1 eV on Np)", "starting_structure": "a calculated one from the Alexandria database"}, "values": {"magnetic_order": "antiferromagnetic", "kind_of_order_is_decided_in_this_method": true, "net_moment_μB_per_formula_unit": 0.0, "site_moments_μB": {"Ni": [0.98, -0.98], "O1": [0.06, -0.06], "O2": [0.06, -0.06], "O3": [0.03, -0.03]}, "with_spin_orbit": {"sizes_of_spin_moments_μB": {"Ni": 0.99}}, "without_it_on_the_same_k_points": {"sizes_of_spin_moments_μB": {"Ni": 0.98}}, "list_of_orders": [{"order": "the ground state's order (spins opposed in half of the Ni–Ni pairs at 5.20 Å and none at 5.85 Å)", "energy_meV_per_magnetic_atom": -1.0}, {"order": "spins opposed in half of the Ni–Ni pairs at 5.20 Å and all at 5.85 Å", "energy_meV_per_magnetic_atom": -1.0}, {"order": "spins opposed in none of the Ni–Ni pairs at 5.20 Å and all at 5.85 Å", "energy_meV_per_magnetic_atom": 0.0}, {"order": "parallel spins", "energy_meV_per_magnetic_atom": 0}, {"order": "spins opposed in all of the Ni–Ni pairs at 5.20 Å and all at 5.85 Å", "energy_meV_per_magnetic_atom": 0.5}]}, "ground_state": {"method": "r²SCAN+U", "program": "dft", "energy_above_hull_meV_per_atom": 165}, "notes_on_the_results": {"notes": ["By their coarse meshes of k-points, the list's energies can be several meV off.", "Spins are opposed in half of the Ni–Ni pairs at 5.20 Å and in all at 5.40 Å. The spins form alternating (110) layers, 4.6 Å apart.", "This is the lowest state found from seven collinear starts. The list's distances and energies, per Ni, are from rougher runs with fewer k-points, on the structure relaxed from parallel spins. With the full k-points, and relaxed only where that promised a gain, this state lies 1.0 meV per Ni below parallel spins. Relaxing this order promised next to no gain, so its structure is the one to which the parallel start relaxed. The list leaves out further states, from +0.6 up.", "The electrons with a U may settle in several states, and this is the lowest that a search found in this cell."]}}